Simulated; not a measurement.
{"formula": "Sr2ZrIrO6", "space_group": "I4/m", "property": "Bader charges", "method": {"name": "r²SCAN, with Bader's analysis of the density", "program": "our DFT code", "known_error": "In our tests on over 100 crystals, our DFT code's and VASP's mean charges of an element differed by 0.01 e in the median, and by about 0.3 e at most, in perchlorates, where our DFT code's match a calculation with all the electrons."}, "notes": ["A Bader charge is not an oxidation state: in a salt it's usually smaller, and in an alloy it also counts how the atoms share the space.", "Our own script averages the atoms' charges, and gives any maximum of the density on a bond between two like atoms of a non-metal or metalloid to those atoms.", "Electrons between the atoms, as in an electride, count as an atom's unless the density has a maximum there.", "The values leave out spin–orbit coupling.", "The remaining notes are on the crystal's structure and ground state.", "Without a U, r²SCAN can turn an insulating oxide or halide with moments into a metal.", "The magnetic orders were compared without spin–orbit coupling, which is strong on Ir, and can change which is lowest.", "r²SCAN can give a metal moments that are too large, or that the real one lacks, and can choose the wrong order."], "caution": "The crystal's structure or ground state is in some doubt; see the notes after the results.", "values": {"mean_charges_e": {"Sr": 1.63, "Zr": 2.58, "Ir": 1.81, "O": -1.28}, "mean_basin_volumes_Å3": {"Sr": 16.2, "Zr": 9.7, "Ir": 11.8, "O": 12.8}}, "structure": {"cell": {"a": 5.663, "c": 8.141}, "sites": [["Sr", "4d", 0, 0.5, 0.25], ["Zr", "2a", 0, 0, 0], ["Ir", "2b", 0, 0, 0.5], ["O", "4e", 0, 0, 0.2538], ["O", "8h", 0.2142, 0.2959, 0]], "relaxed_in": "r²SCAN", "starting_structure": "a calculated one, made by putting other elements into a structure from the Materials Project or the Crystallography Open Database and relaxing it with the learned potential PET-OMat"}, "ground_state": {"method": "r²SCAN", "program": "our DFT code", "energy_above_hull_meV_per_atom": 0, "magnetic_order": "ferromagnetic"}, "notes_on_the_results": {"notes": ["The remaining notes are on the crystal's structure and ground state.", "The Ir ions lie on a symmetry axis and, by a rough count from the net moment, may have their d level partly filled. Uniform strains that split it led to no clearly lower state, but no run started from a Jahn–Teller distortion that alternates from ion to ion. So r²SCAN could have missed a gap that needs such a distortion, or an order of the orbitals or charges.", "Spin–orbit coupling takes the ground state's largest spin moment from 0.46 to 0.15 μB."]}, "run_times": {"this_property": ["Our DFT code, r²SCAN single point with Bader charges (10 atoms, 1,024 k-points, spin-polarised): 32 s on 16 vCPUs (AMD EPYC)."]}}